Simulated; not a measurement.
{"formula": "Sr2TeF2", "space_group": "I4/mmm", "property": "doping limits", "method": {"name": "r²SCAN supercells of the charged native defects, at one k-point, corrected for their size, and set against HSE06's band edges", "program": "VASP 6.6.1, with our DFT code for the band edges and the permittivity, and pydefect 0.10.1 for the correction", "known_error": "Where two crystals' limits differed by 0.75 eV or more, the one with the lower value had reached the higher measured carrier density in 26 of 26 p-type pairs, mostly against three oxides, and 36 of 47 n-type ones, and in wide gaps the limits can be too hopeful by 0.7 eV or more."}, "notes": ["The limits are from vacancies of Sr, Te and F; interstitial Sr, Te and F; the antisites F on Te, F on Sr, Te on Sr, Sr on F, Sr on Te and Te on F. Net charges are in brackets, with any spin. With its electrons paired, each is taken at its usual charges, or, if it has none, at growing charges of both signs, up to one that is too great for it, and beyond 4 only as far as its ions' full charges lead. Unpaired electrons are tried where one of those states has a level for them. A listed state needn't be the defect's stable one anywhere in the gap, and at a high charge may include carriers that the host traps beside it. The supercell has 60 atoms, and its images lie 11.8 Å apart. There, at one mean-value k-point, away from Γ, VASP relaxed 70 defect structures with PBEsol, and then, with r²SCAN, each defect's best at each charge that it held. A relaxation stops, often at its first step in the second functional, once it is predicted to gain under 4 meV more in the first or 8 meV in the second, and that gain is counted. One that runs out of steps may have up to 50 meV left. The size correction (after Kumagai and Oba) uses a static permittivity of 10.7 to 11.8 by axis.", "A limit is the Fermi level at which the first of these native defects costs nothing, and says nothing of whether a dopant dissolves or is shallow. The growth may be as rich in F as the element is at 0 K, and isn't limited by the hot gas.", "The remaining notes are on the crystal's structure and ground state.", "The gap in r²SCAN is typically 20 to 30% too narrow, by our tests."], "caution": "Some of these results are doubtful; see the notes after them.", "structure": {"cell": {"a": 4.161, "c": 13.18}, "sites": [["Sr", "4e", 0, 0, 0.3534], ["Te", "2a", 0, 0, 0], ["F", "4d", 0, 0.5, 0.25]], "relaxed_in": "r²SCAN", "starting_structure": "a calculated one, made by putting other elements into a structure from the Materials Project or the Crystallography Open Database and relaxing it with the learned potential PET-OMat"}, "values": {"host_band_gap_eV": 3.12, "p_type_limit_above_valence_band_eV": -0.4, "n_type_limit_below_conduction_band_eV": -0.26, "growth_for_these_limits": "the best for each doping"}, "ground_state": {"method": "r²SCAN", "program": "our DFT code", "energy_above_hull_meV_per_atom": 16, "magnetic_order": "none"}, "notes_on_the_results": {"notes": ["Aligned by the mean electrostatic potential, HSE06's valence-band top lies 0.26 eV below r²SCAN's, and its conduction-band bottom 0.06 eV above r²SCAN's, whose gap is 2.81 eV with the supercell's settings. These values leave out spin–orbit coupling, which narrows the ground state's gap by 0.04 eV. The chemical potentials are bounded by the crystal's competing phases, calculated in our DFT code with r²SCAN at 0 K. Any lower form of its own formula is ignored. These energies put the crystal 16 meV per atom above its competing phases of other formulas, which is within the functional's error, so it is taken as level with them, which narrows the chemical potentials' range or fixes them.", "p-type limit: −0.40 eV, counted from the valence-band top into the gap, and so inside the band. Only with the Fermi level there would the Te vacancy (2+) cost nothing. In a gap this wide, the error in that edge leaves it open whether p-type doping is hindered. This is with chemical potentials, counted from the elements at 0 K, of −4.08 eV for Sr, 0.00 eV for Te and −4.32 eV for F, in equilibrium with elemental Te, solid SrF₂ from the Materials Project and solid SrTe from the Materials Project.", "In that growth, with the Fermi level at the valence-band top, the formation energies, in the order in which the donors would pin it, are 0.79 eV for the Te vacancy (2+), 1.00 eV for the F vacancy (+), 1.13 eV for F on Te (+), 4.79 eV for Sr on Te (4+), 1.31 eV for Te on Sr (+, spin 1/2), 1.33 eV for interstitial F (+), 5.68 eV for Sr on Te (3+, spin 1/2), 5.92 eV for Sr on F (3+), 2.33 eV for the Te vacancy (+, spin 1/2), 5.18 eV for interstitial Sr (2+), 7.21 eV for Sr on Te (2+), 7.28 eV for Sr on F (2+, spin 1/2), 7.18 eV for interstitial Sr (+, spin 1/2), 9.07 eV for Sr on F (+) and 9.16 eV for Sr on Te (+, spin 1/2). Around the Te vacancy (2+), its 8 nearest Sr (at first 3.52 Å away) move about 0.15 Å outwards, its 8 nearest F (at first 3.90 Å away) move about 0.05 Å inwards, and its 4 nearest Te (at first 4.16 Å away) move about 0.35 Å inwards.", "n-type limit: −0.26 eV, counted from the conduction-band bottom into the gap, and so inside the band. Only with the Fermi level there would the Sr vacancy (2−) and the F vacancy (−) cost nothing. In a gap this wide, the error in that edge leaves it open whether n-type doping is hindered. This is with chemical potentials, counted from the elements at 0 K, of 0.00 eV for Sr, −4.08 eV for Te and −6.36 eV for F, in equilibrium with elemental Sr, solid SrF₂ from the Materials Project and solid SrTe from the Materials Project.", "In that growth, with the Fermi level at the conduction-band bottom, the formation energies, in the order in which the acceptors would pin it, are 0.52 eV for the Sr vacancy (2−), 0.26 eV for the F vacancy (−), 2.96 eV for F on Sr (3−), 4.07 eV for Te on Sr (4−), 1.16 eV for interstitial F (−), 5.10 eV for Te on Sr (3−, spin 1/2), 4.11 eV for Sr on Te (2−), 6.33 eV for Sr on F (3−, spin 1), 4.51 eV for F on Sr (2−, spin 1/2), 5.41 eV for interstitial Te (2−), 5.64 eV for Sr on F (2−, spin 3/2), 6.21 eV for Te on Sr (2−), 3.51 eV for Sr on Te (−, spin 1/2), 3.93 eV for Te on F (−), 5.47 eV for Sr on F (−, spin 1), 5.84 eV for interstitial Te (−, spin 1/2), 6.23 eV for F on Sr (−) and 8.03 eV for Te on Sr (−, spin 1/2). Where a defect costs more at a greater charge, by these energies it never takes that charge with the Fermi level in the gap. Around the Sr vacancy (2−), its 4 nearest F (at first 2.49 Å away) move about 0.25 Å outwards.", "HSE06 often falls short in a gap this wide. DD-RSH-CAM, a hybrid whose exact exchange follows the crystal's screening in r²SCAN, puts the band edges 3.9 eV apart, by our DFT code and without spin–orbit coupling. With its edges in place of HSE06's, the same defects would give a p-type limit of 0.05 eV and an n-type limit of 0.06 eV. In our tests on four oxides and nitrides, published n-type limits lay within about 0.2 eV of DD-RSH-CAM's, and three p-type ones between the two hybrids'.", "F on Sr (+) and Te on Sr (2+) are left out, since each doesn't hold that charge here, and takes electrons from the valence band or from distant atoms. The Te vacancy (2−), the Te vacancy (−), Sr on F (4−), Sr on Te (4−) and Sr on Te (3−) are left out, since each doesn't hold that charge here, and gives electrons to the conduction band or to distant atoms. Whether a defect holds a charge was tested only in PBEsol or r²SCAN, so a state that is left out might be held with the Fermi level between r²SCAN's band edge and HSE06's. Both limits lie beyond r²SCAN's own band edges, so such a state could pin the Fermi level sooner. One of the runs for F on Sr (3−) gave no usable energy, so a cheaper form may have been missed. A hole or an electron in a wide orbital that is made of a band's own states is taken to move with that band's edge from r²SCAN to HSE06. The formation energies above include that change, which is 0.06 eV for Sr on F (3−, spin 1)."]}, "run_times": {"this_property": ["Our DFT code, r²SCAN single point (5 atoms, 72 k-points): 5 s on 4 vCPUs (Intel Xeon).", "Our DFT code, HSE06 single point (5 atoms, 72 k-points): 7 s on 16 vCPUs (AMD EPYC).", "Our DFT code, r²SCAN single point with band energies (5 atoms, 147 k-points, bands at 4 k-points): 6 s on 4 vCPUs (Intel Xeon).", "Our DFT code, r²SCAN DFPT Γ-point phonons, permittivity and Born charges with their ground state (5 atoms, 72 k-points, 243-point k-mesh for the density and further k-points of its own for the field's response): 68 s on 4 vCPUs (Intel Xeon).", "pydefect, finite-size charge corrections, 108 runs: 1 to 3 s each on 4 vCPUs, summing to 4.0 min.", "Our DFT code, r²SCAN DFPT permittivity and Born charges with their ground state (5 atoms, 72 k-points, further k-points of its own for the field's response): 44 s on 4 vCPUs (Intel Xeon Platinum 8375C).", "Our DFT code, RPA@r²SCAN dielectric matrix at one q-point with its ground state (5 atoms, 9 k-points, 1,024 empty bands, 150 eV screening cutoff): 10 s on 16 vCPUs (Intel Xeon).", "Our DFT code, DD-RSH-CAM single point (5 atoms, 72 k-points): 16 s on 16 vCPUs (Intel Xeon).", "Its runs, timed or not, include those on the perfect crystal, and any on an element, but not those behind its hull of competing phases."]}}